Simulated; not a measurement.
{"formula": "Nb2CrIr9", "space_group": "P4/mmm", "property": "Bader charges", "method": {"name": "r²SCAN, with Bader's analysis of the density", "program": "our DFT code", "known_error": "In our tests on over 100 crystals, our DFT code's and VASP's mean charges of an element differed by 0.01 e in the median, and by about 0.3 e at most, in perchlorates, where our DFT code's match a calculation with all the electrons."}, "notes": ["Sites are numbered by element in the order of the structure's list, and are given only where an element's atoms differ by 0.05 e or more.", "A Bader charge is not an oxidation state: in a salt it's usually smaller, and in an alloy it also counts how the atoms share the space.", "Our own script averages the atoms' charges, and gives any maximum of the density on a bond between two like atoms of a non-metal or metalloid to those atoms.", "Electrons between the atoms, as in an electride, count as an atom's unless the density has a maximum there.", "The values leave out spin–orbit coupling.", "The remaining notes are on the crystal's structure and ground state.", "r²SCAN puts the magnetic metals Cr, Fe and Co too low in energy beside many of their compounds, so one that has been made can seem unstable, most of all where that element is among its competing phases.", "r²SCAN can give a metal moments that are too large, or that the real one lacks, and can choose the wrong order."], "caution": "The crystal's structure or ground state is in some doubt; see the notes after the results.", "values": {"mean_charges_e": {"Nb": 1.67, "Cr": 1.16, "Ir": -0.5}, "charges_of_unlike_sites_e": {"Ir1": -0.39, "Ir2": -0.54, "Ir3": -0.55, "Ir4": -0.48}, "mean_basin_volumes_Å3": {"Nb": 10.9, "Cr": 9.0, "Ir": 15.9}}, "structure": {"cell": {"a": 3.873, "c": 11.603}, "sites": [["Nb", "2g", 0, 0, 0.3299], ["Cr", "1a", 0, 0, 0], ["Ir", "1c", 0.5, 0.5, 0], ["Ir", "2e", 0, 0.5, 0.5], ["Ir", "2h", 0.5, 0.5, 0.332], ["Ir", "4i", 0, 0.5, 0.1628]], "relaxed_in": "r²SCAN", "starting_structure": "a calculated one from the Alexandria database"}, "ground_state": {"method": "r²SCAN", "program": "our DFT code", "energy_above_hull_meV_per_atom": 28, "magnetic_order": "ferromagnetic", "kind_of_order_is_decided_in_this_method": false}, "notes_on_the_results": {"notes": ["The remaining notes are on the crystal's structure and ground state.", "The magnetic order is undecided, since the lowest states are too close to rank with confidence."]}, "run_times": {"this_property": ["Our DFT code, r²SCAN single point with Bader charges (12 atoms, 648 k-points, spin-polarised): 21 s on 16 vCPUs (AMD EPYC)."]}}